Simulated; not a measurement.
{"formula": "K3Y2PaS6", "space_group": "C2/m", "property": "magnetic ground state among collinear orders", "method": {"name": "r²SCAN+rVV10", "program": "dft", "known_error": "On compounds of Ce, Yb and the actinides in our tests, it told rightly whether a magnet has a net moment or is an antiferromagnet in 29 of 41, and gave moments to 30 of 43 that have no magnetic order. Its competing phases and elements may have used any of our builds. Put on one zero, their energies agreed within 0.13 meV per atom in nine of ten, but about one magnetic run in fifty ended in another state."}, "notes": ["The moments are spins alone, and a site's is that within a sphere whose radius is about 0.4 of its atom's shortest bond.", "The values with spin–orbit coupling rest on a further run, with no atom moved and the spins started along c. All the others leave it out.", "Few compounds of Pa have been made, so a missing competing phase is likelier than usual.", "A partly filled 5f shell has several states in r²SCAN, and a calculation can end in one that is up to 0.1 eV per atom above the lowest, with another gap and another ranking of the magnetic orders.", "The moments on protactinium are the spins alone, without the orbital moment, which opposes the spin and is usually as large or larger. The real moments on protactinium, and their order, may be quite different, or they may vanish.", "r²SCAN puts the filled 5f levels of protactinium too high and the empty ones too low, which can close a gap.", "r²SCAN+rVV10 can give a metal moments that are too large, or that the real one lacks, and can choose the wrong order."], "caution": "Some of these results are doubtful; see the notes after them.", "structure": {"cell": {"a": 6.978, "b": 12.084, "c": 7.649, "beta": 107.7}, "sites": [["K", "2a", 0, 0, 0], ["K", "4g", 0, 0.3326, 0], ["Y", "4h", 0, 0.1667, 0.5], ["Pa", "2d", 0, 0.5, 0.5], ["S", "4i", 0.2357, 0, 0.7076], ["S", "8j", 0.236, 0.3333, 0.7074]], "relaxed_in": "r²SCAN+rVV10", "starting_structure": "a calculated one from the Alexandria database"}, "values": {"magnetic_order": "antiferromagnetic", "kind_of_order_is_decided_in_this_method": true, "net_moment_μB_per_formula_unit": 0.0, "site_moments_μB": {"Y": [0.06, -0.06], "Pa": [1.07, -1.07]}, "with_spin_orbit": {"sizes_of_spin_moments_μB": {"Pa": 0.95}}, "without_it_on_the_same_k_points": {"sizes_of_spin_moments_μB": {"Pa": 1.07}}, "list_of_orders": [{"order": "the ground state's order (spins opposed in none of the Pa–Pa pairs at 6.98 Å and all at 7.65 Å)", "energy_meV_per_magnetic_atom": -9.1}, {"order": "parallel spins", "energy_meV_per_magnetic_atom": 0}, {"order": "spins opposed in 2/3 of the Pa–Pa pairs at 6.98 Å and all at 7.65 Å", "energy_meV_per_magnetic_atom": 1.7}, {"order": "spins opposed in 2/3 of the Pa–Pa pairs at 6.98 Å and none at 7.65 Å", "energy_meV_per_magnetic_atom": 3.1}]}, "ground_state": {"method": "r²SCAN+rVV10", "program": "dft", "energy_above_hull_meV_per_atom": 43}, "notes_on_the_results": {"notes": ["By their coarse meshes of k-points, the list's energies can be several meV off.", "Spins are parallel out to 6.98 Å, and opposed in all of the Pa–Pa pairs at 7.65 Å and in all at 8.65 Å. The spins form alternating (001) layers, 7.3 Å apart. With its spins parallel, the net moment is 1.57 μB per formula unit, which counts the spin outside the spheres too.", "This is the lowest state found from seven collinear starts. The list's distances and energies, per Pa, are from rougher runs with fewer k-points, on the structure relaxed from parallel spins. With the full k-points, and relaxed only where that promised a gain, this state lies 9.7 meV per Pa below parallel spins. Relaxing this order promised next to no gain, so its structure is the one to which the parallel start relaxed. The list leaves out the state without moments, which lies at +352."]}}